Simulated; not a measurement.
{"formula": "Sr3SnO", "space_group": "Pm-3m", "property": "electric field gradients and quadrupole couplings", "method": {"name": "r²SCAN+rVV10", "program": "dft", "known_error": "In our tests on 74 crystals, 83 quadrupole couplings of various elements lay typically 10% from the measured ones, and within 25% four times in five, though small ones can be far off."}, "notes": ["The gradients are for atoms at rest. Vzz is the tensor's principal value of largest size. A coupling is the size of eQVzz/h, for the isotope's tabulated quadrupole moment Q (Stone, IAEA, INDC(NDS)-0833, 2021).", "Spin–orbit coupling is left out, which can move the gradients at and beside Sn. In our tests it moved some heavy elements' by next to nothing, and Bi's in Bi₂Se₃ by over half."], "caution": "The crystal's structure or ground state is in some doubt; see the notes after the results.", "values": {"sites": {"Sr": {"Vzz_1e21_V_per_m2": -6.78, "asymmetry": 0.0, "Vzz_axis": "along ⟨100⟩ (towards a neighbouring O)", "isotope": "87Sr", "quadrupole_coupling_size_MHz": 50.0, "highest_NQR_line_MHz": 8.33}, "Sn": {"Vzz_1e21_V_per_m2": 0.0}, "O": {"Vzz_1e21_V_per_m2": 0.0}}}, "structure": {"cell": {"a": 5.122}, "sites": [["Sr", "3c", 0, 0.5, 0.5], ["Sn", "1a", 0, 0, 0], ["O", "1b", 0.5, 0.5, 0.5]], "relaxed_in": "r²SCAN+rVV10", "starting_structure": "a guess, made by putting other elements into a known structure and scaling its cell"}, "ground_state": {"method": "r²SCAN+rVV10", "program": "dft", "energy_above_hull_meV_per_atom": 0, "magnetic_order": "none"}, "notes_on_the_results": {"notes": ["Among the atoms of Sr, Vzz lies along 3 different directions.", "The remaining notes are on the crystal's structure and ground state.", "The crystal's relaxation began in space group Pnma with 20 atoms in the primitive cell, and ended within 0.03 Å of the higher symmetry of space group Pm-3m.", "The ground state's bands, in r²SCAN+rVV10, touch or overlap only slightly, and that functional can close a real gap."]}, "run_times": {"this_property": ["r²SCAN+rVV10 single point with electric field gradients, 2 runs (5 atoms): 12 s (1,372 k-points) and 17 s (3,456 k-points) on 4 vCPUs (AMD EPYC)."]}}